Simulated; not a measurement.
{"formula": "TlNpSn2I8", "space_group": "P2/m", "property": "relaxed structure and formation energy", "method": {"name": "r²SCAN+U (U = 1 eV on Np)", "program": "dft", "known_error": "On 18 oxides and halides of Np and Pu in our tests, each left out of the fit of its elements' energies, it missed measured formation enthalpies by 0.04 eV per atom on average, but, partly against estimated enthalpies, it put some halides 0.05 to 0.27 too low."}, "notes": ["A learned potential took the relaxation's first steps, and DFT finished it. No distortion of lower symmetry was looked for, except any that an order of spins or orbitals brings, so the crystal may be unstable against one.", "The values with spin–orbit coupling rest on a further run, with no atom moved and the spins started along c. All the others leave it out.", "The hull is built from a list of measured and predicted phases of these elements, in the same method. Most of those were relaxed by a learned potential and then loosely by DFT, which in a few left the potential's cell as it was.", "The energies of the metals with a U, and of O₂, F₂ and Cl₂, each have a shift that is fitted to measured formation enthalpies.", "In our tests on halides, partly against estimated enthalpies, the method favoured trivalent Np too much, by up to 0.25 eV per atom, which bears on the energy above the hull.", "A label such as I1 counts that element's sites, in the structure's order.", "Our list of phases has no other structure of this formula, so none was compared.", "The moments on neptunium are the spins alone, without the orbital moment, which opposes the spin and is usually as large or larger. The real moments on neptunium, and their order, may be quite different, or they may vanish.", "Neptunium has no stable isotope, so this crystal is radioactive.", "The formation energy isn't corrected for spin–orbit coupling.", "In our tests on NpO₂ and PuO₂, the gap in r²SCAN+U was 0.9 to 1.4 eV too narrow (against the measured gaps in McCleskey et al., J. Appl. Phys. 113, 013515, 2013).", "With spin–orbit coupling a gap in r²SCAN+U is usually too narrow, so it needn't be nearer the real one than the gap without.", "r²SCAN+U can choose the wrong magnetic order, or give one to a crystal that really has none."], "caution": "Some of these results are doubtful; see the notes after them.", "structure": {"cell": {"a": 7.391, "b": 9.483, "c": 7.775, "beta": 90.91}, "sites": [["Tl", "1a", 0, 0, 0], ["Np", "1b", 0, 0.5, 0], ["Sn", "2l", 0.5, 0.2454, 0.5], ["I", "2m", 0.2673, 0, 0.6366], ["I", "2n", 0.2409, 0.5, 0.6675], ["I", "4o", 0.2577, 0.2699, 0.1565]], "relaxed_in": "r²SCAN+U (U = 1 eV on Np)", "before_relaxation": {"source": "a calculated one from the Alexandria database", "space_group": "P2/m", "cell": {"a": 7.425, "b": 9.563, "c": 7.788, "beta": 90.89}, "sites": [["Tl", "1a", 0, 0, 0], ["Np", "1b", 0, 0.5, 0], ["Sn", "2l", 0.5, 0.247, 0.5], ["I", "2m", 0.27, 0, 0.6373], ["I", "2n", 0.2437, 0.5, 0.6732], ["I", "4o", 0.2524, 0.2733, 0.1576]]}}, "values": {"formation_energy_eV_per_atom": -0.837, "energy_above_hull_meV_per_atom": 43, "band_gap_eV": 1.95, "gap_is_direct": false, "least_direct_gap_eV": 2.09, "density_g_per_cm3": 5.16, "volume_Å3_per_atom": 45.41, "magnetic_order": "ferromagnetic", "kind_of_order_is_decided_in_this_method": false, "net_moment_μB_per_formula_unit": 4.0, "band_gap_with_spin_orbit_eV": 1.82, "dimensions_of_bonding": 3, "is_polar": false, "nearest_neighbours_Å": {"Sn–I": 3.09, "Np–I": 3.13, "Tl–I": 3.4}, "neighbours": {"Tl": "6 I (4 at 3.40 and 2 at 3.47 Å) [TlI₆ octahedron, angles 82 to 98°]", "Np": "6 I (4 at 3.13 and 2 at 3.16 Å) [NpI₆ octahedron]", "Sn": "6 I (2 at 3.09, 2 at 3.20 and 2 at 3.36 Å) [SnI₆ octahedron, angles 82 to 95°]", "I1": "2 Sn at 3.09 Å (98° apart) and 1 Tl at 3.47 Å", "I2": "1 Np at 3.16 Å and 2 Sn at 3.36 Å", "I3": "1 Np at 3.13 Å, 1 Sn at 3.20 Å and 1 Tl at 3.40 Å"}, "lowest_mixture_of_other_formulas": [{"formula": "TlSnI3", "space_group": "Cmcm", "share_of_atoms": 0.417, "formation_energy_eV_per_atom": -0.63, "structure_is_from": "the Materials Project"}, {"formula": "NpI3", "space_group": "Cmcm", "share_of_atoms": 0.333, "formation_energy_eV_per_atom": -1.453, "structure_is_from": "the Materials Project"}, {"formula": "SnI2", "space_group": "P6_3mc", "share_of_atoms": 0.25, "formation_energy_eV_per_atom": -0.533, "structure_is_by_analogy": true}], "energy_above_that_mixture_meV_per_atom": 43}, "notes_on_the_results": {"notes": ["Through its 6 I, Tl shares edges with 2 Np, and corners with 8 Sn. Through its 6 I, Np shares edges with 2 Tl, and corners with 8 Sn. Through its 6 I, Sn shares edges with 2 Sn, and corners with 4 Tl and 4 Np.", "The formation energy is relative to hcp Tl, Np's fitted energy, grey Sn and solid I₂.", "The magnetic order is undecided, since the lowest states are too close to rank with confidence. The spins lie 7.4 Å or more apart and hardly couple, so they would be paramagnetic at all but the lowest temperatures.", "The gap depends on the order: in r²SCAN+U and on the same k-points, another state, with opposed spins and no net moment, has a gap that is 0.17 eV wider.", "Occupations of the f shells' natural orbitals, out of 1 for each spin, with U = 1 eV on Np: Np, majority 1.00 × 3, 0.99, 0.05, 0.04, 0.01 and minority 0.04, 0.03 × 2, 0.01 × 3, 0.00. These 5f orbitals are found without spin–orbit coupling, which would mix them, so the real states are combinations of them.", "The electrons with a U may settle in several states, and this is the lowest that a search found in this cell.", "The band gap is indirect, from the zone-boundary point k = (0, 0.5, 0) to the zone-boundary point k = (0.5, 0.5, 0). Both edges of the gap belong to the majority spin. The least direct gap within one spin lies at the zone-boundary point k = (0.5, 0.5, 0). Here k is in the reciprocal axes of the conventional cell."]}, "run_times": {"relaxation_and_ground_state": ["The learned potential PET-OMat, first guess at the structure, which DFT may not use (12 atoms): 12 s on 4 vCPUs (AMD EPYC).", "r²SCAN+U single point (12 atoms, 24 k-points, spin-polarised): 5.2 min on 16 vCPUs (Intel Xeon).", "r²SCAN+U single point, 12 runs (spin-polarised): from 36 s (12 atoms, 16 k-points, light settings) to 2.4 min (12 atoms, 24 k-points) on 4 vCPUs (Intel Xeon), summing to 16 min.", "r²SCAN+U search for the lowest filling of the orbitals, 2 runs (12 atoms, 4 k-points, spin-polarised, light settings): 55 to 57 s each on 4 vCPUs (Intel Xeon).", "r²SCAN+U relaxation, 3 runs (12 atoms, spin-polarised): from 4.2 min (72 k-points, 2 steps) to 5.0 min (90 k-points, 2 steps) on 16 vCPUs (Intel Xeon), summing to 14 min.", "r²SCAN+U relaxation (24 atoms, 45 k-points, spin-polarised, 2 steps): 10 min on 32 vCPUs (Intel Xeon).", "r²SCAN+U relaxation, with its SCF unconverged (24 atoms, 45 k-points, spin-polarised): 10 min on 16 vCPUs (Intel Xeon).", "r²SCAN+U single point with band energies, 4 runs (12 atoms, spin-polarised): from 44 s (16 k-points, bands at 15 k-points) to 3.0 min (90 k-points, bands at 10 k-points) on 16 vCPUs (Intel Xeon), summing to 8.4 min.", "r²SCAN+U+SOC single point with band energies, 2 runs (12 atoms, 16 k-points): 8.0 min (bands at 15 k-points) and 33 min (with a search for the band edges over many further k-points) on 16 vCPUs (Intel Xeon).", "Together these used 28 vCPU-hours."]}}